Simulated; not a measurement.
{"formula": "K4TiO4", "space_group": "P-1", "property": "spin–orbit splittings at the band edges", "method": {"name": "r²SCAN with spin–orbit coupling", "program": "dft", "known_error": "In our tests on 11 semiconductors with no atom heavier than tellurium, r²SCAN's split-off energies were typically 5% under the measured ones (in Carrier and Wei, arXiv:cond-mat/0403409), while its gaps are usually too narrow, and its spin splittings have had only one test against measurement (Sakano et al., arXiv:1205.3005)."}, "notes": ["The bands, and so the gap, were made self-consistent with spin–orbit coupling, with no atom moved.", "The crystal has an inversion, which with time reversal keeps every level twofold, so no band's spins are split.", "Coordinates of k are in the reciprocal axes of the conventional cell.", "The remaining notes are on the crystal's structure and ground state.", "In a wide-gap oxide of Ti, V, Nb, Ta, Mo or W, the gap in r²SCAN is typically 0 to 15% below the measured edge of absorption, by our tests."], "caution": "The crystal's structure or ground state is in some doubt; see the notes after the results.", "values": {"r²SCAN_gap_without_the_coupling_eV": 3.77, "r²SCAN_gap_with_the_coupling_eV": 3.77, "valence_top_at": "zone-boundary point k = (0.5, 0.5, 0)", "conduction_bottom_at": "Γ", "valence_spin_splitting_meV": 0, "valence_spin_splitting_coefficient_α_eV_Å": 0, "conduction_spin_splitting_meV": 0, "conduction_spin_splitting_coefficient_α_eV_Å": 0}, "structure": {"cell": {"a": 6.372, "b": 6.436, "c": 9.471, "alpha": 72.39, "beta": 79.99, "gamma": 66.83}, "sites": [["K", "2i", 0.2198, 0.4632, 0.1217], ["K", "2i", 0.2479, 0.2679, 0.5329], ["K", "2i", 0.2488, 0.9202, 0.3403], ["K", "2i", 0.2782, 0.009, 0.9399], ["Ti", "2i", 0.271, 0.6561, 0.7473], ["O", "2i", 0.0462, 0.7887, 0.8769], ["O", "2i", 0.1224, 0.6688, 0.5945], ["O", "2i", 0.4453, 0.3564, 0.8433], ["O", "2i", 0.4522, 0.833, 0.69]], "relaxed_in": "r²SCAN", "starting_structure": "a calculated one from the Materials Project"}, "ground_state": {"method": "r²SCAN", "program": "dft", "energy_above_hull_meV_per_atom": 0, "magnetic_order": "none"}, "notes_on_the_results": {"notes": ["Without the coupling, neither edge is a threefold level that lies clear of the other bands, so no split-off energy is given.", "The remaining notes are on the crystal's structure and ground state.", "Learned potentials relaxed some other structures of this formula and put them higher, and DFT didn't calculate them, so one may still be lower."]}, "run_times": {"this_property": ["r²SCAN+SOC single point with band energies (18 atoms, 32 k-points, with a search for the band edges over many further k-points): 29 s on 16 vCPUs (Intel Xeon)."]}}